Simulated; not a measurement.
{"formula": "La4As2PTe", "space_group": "P2/m", "property": "electric field gradients and quadrupole couplings", "method": {"name": "r²SCAN+rVV10", "program": "dft", "known_error": "In our tests on 74 crystals, 83 quadrupole couplings of various elements lay typically 10% from the measured ones, and within 25% four times in five, though small ones can be far off."}, "notes": ["The gradients are for atoms at rest. Vzz is the tensor's principal value of largest size. A coupling is the size of eQVzz/h, for the isotope's tabulated quadrupole moment Q (Stone, IAEA, INDC(NDS)-0833, 2021). A site's number counts its element's sites in the structure's order.", "Spin–orbit coupling is left out, which can move the gradients at and beside Te. In our tests it moved some heavy elements' by next to nothing, and Bi's in Bi₂Se₃ by over half."], "caution": "Some of these results are doubtful; see the notes after them.", "values": {"sites": {"La1": {"Vzz_1e21_V_per_m2": 1.84, "asymmetry": 0.04, "isotope": "139La", "quadrupole_coupling_size_MHz": 9.17, "highest_NQR_line_MHz": 1.96}, "La2": {"Vzz_1e21_V_per_m2": -2.06, "asymmetry": 0.2, "isotope": "139La", "quadrupole_coupling_size_MHz": 10.3, "highest_NQR_line_MHz": 2.19}, "As1": {"Vzz_1e21_V_per_m2": 0.69, "asymmetry": 0.63, "Vzz_axis": "at 47° to its shortest bond (to La)", "isotope": "75As", "quadrupole_coupling_size_MHz": 5.19, "highest_NQR_line_MHz": 2.76}, "As2": {"Vzz_1e21_V_per_m2": 1.09, "asymmetry": 0.09, "Vzz_axis": "at 29° to its shortest bond (to La)", "isotope": "75As", "quadrupole_coupling_size_MHz": 8.23, "highest_NQR_line_MHz": 4.12}, "P": {"Vzz_1e21_V_per_m2": 0.34, "asymmetry": 0.47}, "Te": {"Vzz_1e21_V_per_m2": -1.71, "asymmetry": 0.26}}}, "structure": {"cell": {"a": 7.597, "b": 4.382, "c": 7.631, "beta": 109.25}, "sites": [["La", "2m", 0.247, 0, 0.7608], ["La", "2n", 0.2374, 0.5, 0.233], ["As", "1a", 0, 0, 0], ["As", "1f", 0, 0.5, 0.5], ["P", "1e", 0.5, 0.5, 0], ["Te", "1g", 0.5, 0, 0.5]], "relaxed_in": "r²SCAN+rVV10", "starting_structure": "a calculated one from the Alexandria database"}, "ground_state": {"method": "r²SCAN+rVV10", "program": "dft", "energy_above_hull_meV_per_atom": 26, "magnetic_order": "none"}, "notes_on_the_results": {"notes": ["At As2, a coarser mesh of k-points changes the gradient by 6%.", "By Löwdin's projections, As1's p orbital along the axis of Vzz holds 1.32 electrons, and the two across it 1.32 each on average; As2's p orbital along the axis of Vzz holds 1.33 electrons, and the two across it 1.33 each on average. These counts move charge from anions to cations, so they compare only between sites with like neighbours, and to about 0.03 electron. In our tests an imbalance of under 0.2 electron followed the gradient poorly.", "At La1, La2, P and Te, a coarser mesh of k-points may change the gradient by up to a quarter, or by 0.04 × 10²¹ V/m² where it is small."]}, "run_times": {"this_property": ["r²SCAN+rVV10 single point with electric field gradients, 2 runs (8 atoms): 20 s (768 k-points) and 36 s (1,760 k-points) on 16 vCPUs (AMD EPYC).", "r²SCAN+rVV10 single point (8 atoms, 384 k-points): 18 s on 16 vCPUs (AMD EPYC).", "Together these used 20 vCPU-minutes."]}}